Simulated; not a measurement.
{"material": "amorphous Sr₀.₇Y₀.₃O₁.₁₅ on Ge", "family": "amorphous insulators on silicon, germanium and other cubic channels", "design": {"channel": "Ge", "host": "Sr", "guest": "Y", "share": 0.3, "nitrogen": 0}, "what": "band alignment of amorphous Sr₀.₇Y₀.₃O₁.₁₅ and Ge(001), as the mean of 10 stacks", "method": "A stack is periodic, with two abrupt interfaces on Ge(001), and has no native oxide, interlayer or hydrogen. No fixed charge is added. The insulator has just enough extra anions to take the electrons of the faces' cut bonds. The insulator was melted and quenched between the faces by the learned potential PET-MAD, with every mass set to 25 u, under restraints that keep the channel whole, its back bonds free of anions, the anions apart and the film unpolarised. Then r²SCAN relaxed it for up to about eight steps at one k-point, with the channel's inner planes held, and lined up the two sides by the potentials at their atoms. The insulator's edges are medians over 5 cells of the glass alone, which PET-MAD quenched and r²SCAN relaxed. They are from PBE0 with 1/ε∞ of exact exchange, in one snapshot of PET-MAD's zero-point and 300 K vibrations. The channel's edges are HSE06's at r²SCAN's lattice, with the valence edge raised as spin–orbit coupling raises r²SCAN's. The code is our DFT code, but for the channel's lattice and spin–orbit shift and the glass's ε∞, which are VASP's. VASP is version 6.6.1, in our patched build r9 for the channel, and our patched build r10 for the permittivity. Stacks and cells of the glass are tested by their structures, with limits of our own, and those that fail are left out of the means. A stack fails if no chain of bonds leads through its insulator, if it holds a molecule of N₂, or if it partly crystallised. A cell of the glass fails for either of the last two reasons, and also counts as partly crystallised if neighbouring cations' bond-order vectors q₆ overlap by over 0.5 on average. One with a bond between two anions is also run in r²SCAN on 2×2×2 k-points, and fails unless it has a gap of at least 0.5 eV there. Any that fail several tests are counted under only one. The method's own check against measurements was made without these tests. In 1 of the 5 cells of the glass that count, the relaxation stopped with a force of over 0.1 eV/Å left. The largest is 0.16 eV/Å. PET-MAD gives forces in two ways, as the gradient of its energy and by a quicker direct prediction, which needn't agree with it. The glass alone was quenched with the gradient. The stacks, and the glasses in the method's own check against measurements, were quenched with the direct forces. On average, the middles of the stacks' films are 92% as dense as the glass. The optical permittivity is from r²SCAN in VASP.", "check_against_measurements": {"summary": "This method failed its check, against internal photoemission from one group on 12 channels and photoemission from seven groups on silicon. Between channels, a change in the insulator's conduction edge over the channel's valence edge was 0.68 eV off (root mean square), where 0.5 was allowed and predicting no change gives 0.70. A change of insulator was 0.69 eV off for electrons, against 0.64, and 0.87 for holes, against 0.92. Without silica, both were about twice as far off as predicting no change. Against internal photoemission, the conduction edges of insulators other than silica lay 0.5 eV too low on silicon, on average, and 0.5 eV too high on germanium. Barriers for holes were 0.7 eV too high on average, and Al₂O₃'s and HfO₂'s on silicon 0.9 to 2.3 eV too high. Nine of the alloy channels weren't compared, SiGe among them. The channel's gap, which the barrier for electrons subtracts, is unchecked, as are the density, the permittivity and the bonds.", "properties": {}}, "caveats": ["The potential feels no long-range field, and it sets where the ions near the interface end up, and so the interface's dipole. Melting eight pairs again in r²SCAN moved their mean barriers by up to 0.7 eV, and the standard errors leave that out.", "A stack has a gap if r²SCAN gives it over 0.3 eV at its one k-point. The others are averaged in, and the mean is unsound if they are the majority.", "By our own rule, a cell is partly crystallised if its cations' strongest Bragg peak is over half a perfect crystal's. Glassy ones have 0.15 to 0.4 of it, and some lie between.", "The hybrid's gaps of these glasses can miss those of real films by about 2 eV either way. Silica's is 9.9 eV against a measured 8.9 (Afanas'ev and Stesmans, 2000)."], "percent_of_stacks_with_a_gap": 100.0, "channel_gap_ev": 0.618, "values": {"electron_barrier_ev": 2.147, "hole_barrier_ev": 1.923, "insulator_gap_ev": 4.688, "density_g_cm3": 4.418, "optical_permittivity": 3.392}, "standard_errors_of_sampling": {"electron_barrier_ev": 0.209, "hole_barrier_ev": 0.09, "insulator_gap_ev": 0.191, "density_g_cm3": 0.049, "optical_permittivity": 0.026}, "standard_deviation_between_stacks_ev": 0.25, "with_the_glass_edges_from": {"r2scan": {"electron_barrier_ev": 1.432, "hole_barrier_ev": 0.7}, "hse06": {"electron_barrier_ev": 1.673, "hole_barrier_ev": 1.411}, "dielectric_dependent_pbe0_at_rest": {"electron_barrier_ev": 2.123, "hole_barrier_ev": 2.059}}, "tests_of_the_structures": {"stacks": {"calculated": 10, "passed": 10}, "cells_of_the_glass": {"calculated": 6, "passed": 5, "partly_crystallised": 1}}, "definitions": "The barrier for holes is the channel's valence edge less the insulator's, and that for electrons is the insulator's conduction edge less the channel's. By our own rule, the glass's valence edge passes over one filled level for every 20 anions, which in oxides usually puts it 0.2 to 0.7 eV under the highest, and with nitrogen can put it further. Its conduction edge passes over up to as many empty levels that are spread over fewer than ten atoms.", "run_times": ["r²SCAN and HSE06 on the channel's crystal in our DFT code (8 atoms): 44 s on 16 vCPUs (Intel Xeon).", "melt and quench of the insulator on the channel with PET-MAD, 10 runs (233 atoms): 493 to 1,026 s each on 16 vCPUs (AMD EPYC, Intel Xeon).", "r²SCAN relaxation of the stack in our DFT code, 10 runs (233 atoms): 293 to 1,273 s each on 16 vCPUs (AMD EPYC, Intel Xeon).", "melt, quench and vibrations of the glass with PET-MAD, on its energy's gradient, 6 runs (101 atoms): 2,826 to 2,893 s each on 4 vCPUs (AMD EPYC).", "r²SCAN relaxation of the glass in our DFT code, 6 runs (101 atoms): 146 to 767 s each on 16 vCPUs (AMD EPYC, Intel Xeon).", "levels of the glass in our DFT code, once with HSE06 and twice with dielectric-dependent PBE0, 6 runs (101 atoms): 266 to 1,046 s each on 16 vCPUs (AMD EPYC, Intel Xeon)."]}